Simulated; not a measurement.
{"formula": "TiPd6Cu5", "space_group": "Cmmm", "property": "orbital make-up of the electronic states", "method": {"name": "r²SCAN, with Löwdin's projections of the states", "program": "our DFT code", "known_error": "In our tests on 61 crystals, our DFT code and VASP agreed within 0.05 eV on a centre and 1 point on a share nine times in ten, but another choice of orbitals often changes a share by 10 to 60% of itself, and typically moves a centre by 0.1 eV, or by 0.3 for an early metal's d and 0.7 for a metal's p."}, "notes": ["Our DFT code projects the states on free atoms' orbitals, made orthogonal by Löwdin's method, and our own script averages over energy, so counts and shares are approximate.", "A shell's centre is the mean energy of the middle 80% of its filled states, over all its element's atoms, and its marks are the means around their 10% and 90% points. Its count includes its share of the bonds, so a formally empty shell has one too.", "Energies are from the Fermi level, and states are counted down to −12 eV, or −17 for Ti 3d. A shell may have gaps between its marks, so its centre is a mean and needn't be a level. Weight in a distant band can pull a mark far out, and the centre too.", "Densities of states are of both spins, and are converged to about 5%, except beside narrow peaks and in dips. Those at the Fermi level are averaged over about 0.1 eV, so beside a steep edge they take in its tail."], "caution": "Some of these results are doubtful; see the notes after them.", "values": {"filled_shells": {"Ti 3d": {"electrons_per_atom": 2.7, "centre_eV": -2.98, "lower_mark_eV": -5.1, "upper_mark_eV": -0.6}, "Pd 4d": {"electrons_per_atom": 9.4, "centre_eV": -3.15, "lower_mark_eV": -5.0, "upper_mark_eV": -1.1}, "Cu 3d": {"electrons_per_atom": 9.8, "centre_eV": -2.37, "lower_mark_eV": -4.1, "upper_mark_eV": -1.2}}, "states_at_the_fermi_level_per_eV_per_atom": 0.34, "mean_states_per_eV_per_atom_in_ranges_from_the_fermi_level": {"−1.5 to 0 eV": 1.19, "−0.3 to 0 eV": 0.29, "0 to 0.3 eV": 0.32, "0 to 1.5 eV": 0.54}, "shares_at_the_fermi_level_percent": {"Pd 4d": 26, "Cu 3d": 17, "Ti 3d": 16, "the rest": 41}, "states_at_the_fermi_level_per_eV_per_atom_of_its_element": {"Ti 3d": 0.66, "Pd 4d": 0.18, "Cu 3d": 0.13}}, "structure": {"cell": {"a": 3.991, "b": 11.912, "c": 6.821}, "sites": [["Ti", "2a", 0, 0, 0], ["Pd", "4l", 0, 0.5, 0.246], ["Pd", "8n", 0, 0.1663, 0.2513], ["Cu", "2d", 0, 0, 0.5], ["Cu", "4i", 0, 0.3301, 0], ["Cu", "4j", 0, 0.3361, 0.5]], "relaxed_in": "r²SCAN", "starting_structure": "a calculated one from the Open Quantum Materials Database"}, "ground_state": {"method": "r²SCAN", "program": "our DFT code", "energy_above_hull_meV_per_atom": 0, "magnetic_order": "none"}, "notes_on_the_results": {"notes": ["Within 1.5 eV of the Fermi level the density of states, per eV and atom and averaged over about 0.1 eV, is highest (2.66) at the lower end of that range. Within 1.5 eV of the Fermi level it is lowest (0.28) at −0.20 eV.", "The rest of the states lies in shells that aren't named, such as most elements' outer s, or in no orbital, as between the atoms. At the Fermi level it is so large that the named shells are a poor description. Most metals' empty p shells aren't projected on, so their neighbours' counts and shares take in part of that weight."]}, "run_times": {"this_property": ["Our DFT code, r²SCAN single point with density of states (12 atoms, 405 k-points, 2,890-point k-mesh for the density of states): 43 s on 16 vCPUs (AMD EPYC)."]}}